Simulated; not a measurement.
{"material": "amorphous Al₇₈Ca₁₄Sr₈ oxynitride with 37% N", "family": "silicate glasses and oxynitrides", "design": {"base": "Al", "second": "Sr", "second_percent": 8, "third": "Ca", "third_percent": 14, "fourth": null, "fourth_percent": 0, "nitrogen": 37}, "nominal_atomic_percent": {"Al": 35.9, "Ca": 6.44, "N": 19.97, "O": 34.01, "Sr": 3.68}, "method": "One cell of this glass, which learned potentials quenched from the melt and DFT then relaxed. One cell's values scatter about the glass's. Springs kept the hot anions from pairing. So fast a quench leaves more disorder than a real glass has, and the composition may really crystallise or unmix. VASP then calculated the cells in r²SCAN+rVV10 at one k-point, without spin. A cell counts as relaxed if no force is over 0.15 eV/Å. A learned potential proposes how the ions follow a strain or a field, and directions in which it slides are pinned. That can leave one cell's modulus a fifth too high. The moduli are Voigt's averages, an upper bound. Neighbours are counted within 1.32 times the cation's usual distance to its three nearest anions, and their means are over the cations. The mean bond length averages each kind of bond's median. The formation energy is from the elements' crystals and molecules, whose runs had their own cutoff and k-meshes, with no correction. The electrons' responses are plain r²SCAN's. The spectrum is of independent electrons on a finer mesh, with the empty bands raised by HSE06's shift. Tauc's line is fitted where α is 30,000 to 200,000 per cm, and no gap is given where it ends well below the cells' lowest transitions. The index is at 633 nm, from ε∞ in a finite field, with that spectrum's dispersion.", "check_against_measurements": {"summary": "Against measurements on dense films and bulk glasses of oxides and oxynitrides, this method's mean error, and its root-mean-square error in a change, were: density 1% low and 5% (45 cases); Young's modulus 18% low and 21% (29 cases); index 1% high and 3% (34 cases); dielectric constant κ 3% low and 37% (76 cases); Tauc gap 13% low and 23% (31 cases, and 1 with no value). Over amorphous materials of all sorts, they were 1% high and 2% for 50 bond lengths, and 1% high and 13% for 53 coordination numbers. No formation energy or thermal conductivity was compared.", "properties": {"density": {"bar": "met", "least_change_taken_as_resolved": "12%"}, "Young's modulus": {"bar": "missed, with an error in a change of 21% (23% among films), against a bar of 11% and 64% for predicting no change", "least_change_taken_as_resolved": "26%"}, "refractive index": {"bar": "missed, with an error in a change of 4.1% among films, against a bar of 3.5% and 19% for predicting no change", "least_change_taken_as_resolved": "7%"}, "dielectric constant κ": {"bar": "missed, with an error in a change of 37% (45% among films), against a bar of 15% and 90% for predicting no change", "least_change_taken_as_resolved": "45%"}, "Tauc gap": {"bar": "missed, with an error in a change of 23%, against a bar of 9% and 39% for predicting no change", "least_change_taken_as_resolved": "26%"}, "mean bond length": {"bar": "missed, with an error in a change of 2.7% among films, against a bar of 2% and 22% for predicting no change", "least_change_taken_as_resolved": "4%"}, "mean coordination number": {"bar": "missed, with an error in a change of 13% (15% among films), against a bar of 10% and 69% for predicting no change", "least_change_taken_as_resolved": "17%"}}}, "atoms_in_the_cell": {"Al": 36, "Ca": 7, "N": 20, "O": 34, "Sr": 3}, "density_g_per_cm3": 3.157, "youngs_modulus_gpa": 142.964, "mean_coordination": 4.609, "mean_bond_length_angstrom": 2.031, "formation_energy_ev_per_atom": -2.515, "bulk_modulus_gpa": 111.578, "shear_modulus_gpa": 55.565, "failures": [], "structure_from_the_learned_potential": {"cubic_cell_side_angstrom": 10.732, "positions_angstrom": {"Al": [[3.965, 3.914, 6.212], [9.142, 5.876, 6.958], [3.883, 8.664, 1.318], [5.173, 7.787, 6.12], [6.385, 5.135, 1.779], [4.313, 1.173, 1.93], [6.849, 2.397, 3.365], [2.738, 4.785, 8.613], [5.397, 8.236, 9.161], [6.804, 7.853, 0.724], [3.244, 9.298, 4.448], [9.318, 6.917, 1.389], [6.986, 10.697, 0.101], [10.452, 3.381, 8.576], [8.004, 5.763, 3.563], [6.975, 10.708, 5.461], [5.766, 4.878, 4.76], [8.232, 5.314, 9.911], [1.718, 2.303, 10.536], [4.136, 5.852, 10.591], [10.693, 8.78, 8.276], [5.845, 5.422, 7.975], [6.244, 10.576, 8.423], [10.005, 2.246, 4.214], [10.422, 5.518, 4.014], [2.433, 2.083, 7.642], [1.763, 0.666, 4.582], [0.949, 8.165, 2.761], [9.842, 0.565, 9.893], [10.46, 1.006, 6.917], [0.886, 3.81, 6.176], [4.391, 1.285, 5.069], [0.742, 5.009, 10.673], [4.11, 0.333, 9.852], [8.474, 8.258, 9.188], [1.532, 7.486, 10.53]], "Ca": [[8.952, 10.484, 2.433], [5.422, 3.094, 10.591], [1.684, 10.725, 1.765], [7.813, 2.585, 6.973], [2.655, 9.493, 7.431], [6.481, 8.548, 3.566], [9.281, 3.046, 1.097]], "N": [[6.964, 9.241, 9.502], [9.001, 6.12, 5.056], [8.246, 7.032, 10.549], [10.112, 4.323, 7.074], [3.341, 1.234, 3.467], [1.594, 3.28, 8.985], [1.251, 1.855, 6.197], [5.517, 7.168, 7.749], [9.427, 7.561, 7.732], [2.451, 4.656, 6.766], [9.743, 1.693, 8.475], [2.317, 5.851, 10.117], [4.944, 7.598, 0.144], [6.833, 4.301, 3.425], [2.091, 8.336, 1.306], [6.186, 1.516, 4.816], [7.191, 6.773, 2.227], [4.593, 4.731, 9.133], [5.818, 1.008, 9.796], [1.473, 9.544, 3.931]], "O": [[0.264, 10.013, 7.041], [9.476, 5.391, 2.477], [8.533, 0.81, 0.366], [1.002, 6.604, 3.67], [0.108, 6.585, 0.474], [9.836, 4.439, 9.953], [2.725, 0.863, 8.914], [3.996, 10.412, 0.843], [5.72, 4.394, 6.477], [4.253, 8.703, 3.069], [7.224, 0.385, 7.149], [8.123, 9.909, 4.386], [7.313, 4.357, 0.406], [0.521, 1.023, 0.159], [6.946, 9.528, 1.47], [5.679, 6.631, 4.819], [3.276, 2.083, 0.693], [9.748, 9.546, 9.572], [0.932, 3.584, 0.946], [4.128, 4.232, 4.464], [9.325, 1.522, 5.64], [7.648, 5.148, 8.228], [3.282, 10.671, 5.595], [1.478, 8.384, 9.019], [4.547, 9.738, 8.629], [0.272, 3.866, 4.394], [5.913, 1.876, 1.911], [0.513, 1.332, 3.384], [4.66, 5.023, 1.377], [8.635, 2.155, 3.071], [3.445, 8.011, 5.667], [5.817, 9.339, 5.604], [9.933, 8.331, 2.347], [3.967, 2.213, 6.619]], "Sr": [[2.368, 3.401, 2.845], [3.37, 6.432, 3.814], [9.888, 8.594, 5.271]]}}, "structure_relaxed_by_dft": {"cubic_cell_side_angstrom": 10.715, "positions_angstrom": {"Al": [[3.953, 3.914, 6.207], [9.13, 5.86, 6.936], [3.879, 8.661, 1.311], [5.194, 7.77, 6.106], [6.383, 5.132, 1.775], [4.301, 1.172, 1.928], [6.837, 2.395, 3.355], [2.724, 4.779, 8.597], [5.392, 8.224, 9.145], [6.79, 7.861, 0.713], [3.24, 9.271, 4.449], [9.27, 6.912, 1.398], [6.971, 10.696, 0.109], [10.442, 3.381, 8.566], [7.99, 5.762, 3.563], [6.978, 10.704, 5.459], [5.76, 4.854, 4.754], [8.22, 5.3, 9.895], [1.708, 2.301, 10.517], [4.122, 5.847, 10.577], [10.676, 8.763, 8.254], [5.841, 5.402, 7.967], [6.234, 10.566, 8.412], [9.982, 2.246, 4.211], [10.408, 5.501, 3.994], [2.422, 2.048, 7.628], [1.749, 0.655, 4.582], [0.942, 8.145, 2.744], [9.826, 0.558, 9.884], [10.435, 1.004, 6.902], [0.887, 3.806, 6.158], [4.377, 1.278, 5.063], [0.722, 5.018, 10.679], [4.1, 0.336, 9.833], [8.454, 8.242, 9.163], [1.517, 7.479, 10.516]], "Ca": [[8.962, 10.495, 2.451], [5.404, 3.093, 10.587], [1.683, 0.001, 1.779], [7.811, 2.6, 6.988], [2.663, 9.446, 7.414], [6.486, 8.55, 3.563], [9.271, 3.026, 1.094]], "N": [[6.952, 9.234, 9.499], [8.995, 6.113, 5.045], [8.217, 7.019, 10.521], [10.095, 4.308, 7.058], [3.319, 1.235, 3.462], [1.601, 3.26, 8.95], [1.244, 1.853, 6.171], [5.537, 7.153, 7.74], [9.415, 7.541, 7.716], [2.437, 4.672, 6.75], [9.734, 1.696, 8.469], [2.301, 5.836, 10.113], [4.932, 7.587, 0.145], [6.829, 4.297, 3.416], [2.09, 8.333, 1.302], [6.167, 1.503, 4.793], [7.201, 6.774, 2.215], [4.577, 4.725, 9.122], [5.806, 1.014, 9.778], [1.468, 9.515, 3.929]], "O": [[0.266, 10.001, 7.022], [9.456, 5.374, 2.467], [8.521, 0.814, 0.371], [1.013, 6.579, 3.641], [0.091, 6.592, 0.488], [9.826, 4.437, 9.939], [2.71, 0.839, 8.9], [3.992, 10.403, 0.84], [5.707, 4.382, 6.47], [4.252, 8.702, 3.061], [7.224, 0.397, 7.147], [8.128, 9.901, 4.387], [7.301, 4.348, 0.407], [0.52, 1.017, 0.165], [6.931, 9.526, 1.473], [5.698, 6.611, 4.805], [3.266, 2.082, 0.692], [9.733, 9.528, 9.549], [0.925, 3.574, 0.94], [4.12, 4.216, 4.456], [9.295, 1.53, 5.638], [7.637, 5.107, 8.218], [3.269, 10.649, 5.59], [1.476, 8.351, 8.99], [4.541, 9.721, 8.616], [0.265, 3.849, 4.379], [5.898, 1.878, 1.904], [0.486, 1.301, 3.383], [4.652, 5.023, 1.383], [8.618, 2.16, 3.066], [3.462, 7.984, 5.659], [5.818, 9.333, 5.6], [9.907, 8.328, 2.354], [3.953, 2.21, 6.615]], "Sr": [[2.363, 3.41, 2.836], [3.384, 6.422, 3.784], [9.886, 8.576, 5.248]]}}, "run_times": ["melt and quench on the learned potential PET-MAD-S 1.6 (with VASP's single points, to correct its pressure), 6 runs (100 to 102 atoms): 6,044 to 10,255 s each on 4 vCPUs (AMD EPYC).", "r²SCAN+rVV10 relaxation in VASP, 6 runs (100 to 102 atoms): 239 to 1,529 s each on 16 vCPUs (AMD EPYC).", "r²SCAN response to a field in VASP, 4 runs (100 to 102 atoms): 1,301 to 1,741 s each on 16 vCPUs (AMD EPYC).", "r²SCAN+rVV10 force constants in VASP, 4 runs (100 to 102 atoms): 409 to 783 s each on 16 vCPUs (AMD EPYC, Intel Xeon).", "r²SCAN+rVV10 elastic constants in VASP, 6 runs (100 to 102 atoms): 560 to 1,495 s each on 16 vCPUs (AMD EPYC, Intel Xeon).", "HSE06 levels in VASP, 4 runs (100 to 102 atoms): 149 to 246 s each on 16 vCPUs (AMD EPYC, Intel Xeon).", "r²SCAN optical spectrum in VASP, 4 runs (100 to 102 atoms): 598 to 1,785 s each on 16 vCPUs (AMD EPYC, Intel Xeon)."]}